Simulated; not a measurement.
{"formula": "NdTiO3", "space_group": "Pnma", "property": "surface energy and band edges", "of": {"face": "(0 0 1)", "termination": "2 O, with O at 0.55 Å beneath it as cut"}, "method": {"name": "r²SCAN+U (U = 1.4 eV on Ti) on a slab", "program": "our DFT code"}, "notes": ["The cut breaks 13.4 Nd–O (2.35 to 2.59 Å) and 8.9 Ti–O (2.04 Å) bonds per nm², for the two new faces together.", "In the slab, the orbitals that have a U started from the crystal's own filling. The free atoms were slightly shaken. The outer ions' other fillings weren't searched, and one may lie lower.", "The slab is bare and stoichiometric. A learned potential (PET-OMat) chose its cut and starting positions, from which r²SCAN+U relaxed it.", "The remaining notes are on the crystal's structure and ground state.", "Nd is calculated as trivalent, with its 4f electrons held in the core, so their moment and levels are left out. Its PAW file is pslibrary's, regenerated with an added f projector that was set by agreement with VASP.", "r²SCAN+U can choose the wrong magnetic order, or give one to a crystal that really has none.", "A U can give moments to a compound with one d electron that really has none, as it does the metal SrVO₃, and VO₂, whose ions really pair."], "caution": "Some of these results are doubtful; see the notes after them.", "values": {"surface_energy_J_per_m2": null, "ionisation_energy_eV": null, "electron_affinity_eV": null}, "structure": {"cell": {"a": 5.772, "b": 7.78, "c": 5.498}, "sites": [["Nd", "4c", 0.0661, 0.25, 0.4818], ["Ti", "4a", 0, 0, 0], ["O", "4c", 0.4742, 0.25, 0.6012], ["O", "8d", 0.1971, 0.5486, 0.7007]], "relaxed_in": "r²SCAN+U (U = 1.4 eV on Ti)", "starting_structure": "a calculated one from the Materials Project", "slab": {"atoms": 40, "thickness_A": 11.0, "surface_cell": {"a": 5.77, "b": 7.78, "gamma": 90.0}}}, "ground_state": {"method": "r²SCAN+U", "program": "our DFT code", "energy_above_hull_meV_per_atom": 0, "magnetic_order_without_4f_moments": "ferromagnetic"}, "notes_on_the_results": {"notes": ["The slab, or the cell that it's set against, may not have kept the crystal's state of spins and orbitals. So its figures are unreliable, and none is given as a value.", "The remaining notes are on the crystal's structure and ground state.", "The lowest calculated mixture of competing phases rests on the fitted energy of Ti, with which that metal's compounds are usually off by 0.1 eV for each of its atoms, and seldom by over 0.3. Alloys and other metal-rich compounds of Ti are left out in r²SCAN+U, and one of them might lower the mixture."], "on_the_method": {"known_error": "None applies, since it gives no value."}}, "run_times": {"this_property": ["The learned potential PET-OMat, first guess at the structure, which DFT may not use (20 atoms): 8 s on 4 vCPUs (Intel Xeon).", "The learned potential PET-OMat, screening and relaxations of candidate slabs, 4 runs: from 86 s (at most 96 atoms, 1 face) to 4.7 min (at most 96 atoms, 12 faces) on 16 vCPUs (AMD EPYC), summing to 11 min.", "Our DFT code, r²SCAN+U relaxation in a fixed cell, 8 runs (spin-polarised): from 41 s (20 atoms, 140 k-points, 5 steps) to 5.4 min (40 atoms, 20 k-points, cell with vacuum, 11 steps) on 16 vCPUs (AMD EPYC), summing to 24 min.", "Our DFT code, r²SCAN+U single point, 13 runs (spin-polarised): from 12 s (20 atoms, 140 k-points) to 23 min (60 atoms, 100 k-points, cell with vacuum) on 16 vCPUs (AMD EPYC), summing to 42 min.", "Our DFT code, r²SCAN+U single point with band energies, 3 runs (spin-polarised): from 11 s (20 atoms, 90 k-points, bands at 1 k-point) to 5.8 min (60 atoms, 30 k-points, bands at 38 k-points, cell with vacuum) on 16 vCPUs (AMD EPYC), summing to 10 min.", "Our DFT code, r²SCAN+U single point with band energies (20 atoms, 36 k-points, bands at 1 k-point, spin-polarised): 16 s on 4 vCPUs (AMD EPYC).", "Our DFT code, HSE06 single point, 3 runs (spin-polarised): from 2.4 min (20 atoms, 36 k-points) to 82 min (40 atoms, 9 k-points, cell with vacuum) on 16 vCPUs (AMD EPYC), summing to 2.5 h.", "Together these used 63 vCPU-hours.", "These runs were for 4 cuts of its faces together."]}}